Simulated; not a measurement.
{"formula": "Cu2MnSnS4", "space_group": "I-42m", "property": "core-level shift in X-ray photoemission", "of": {"line": "S 2p", "reference": "2H-TaS₂, in space group 194"}, "method": {"name": "r²SCAN without spin–orbit coupling, with a core electron taken out of one atom in a supercell of 48 atoms, and the valence electrons relaxed (ΔSCF). Our own script subtracts the reference crystal's result", "program": "VASP 6.6.1, with our DFT code and pydefect 0.10.1 for a charged supercell's images", "known_error": "Our only tests on magnets were ten lines of Fe, Co, Ni, NiO, Co₃Sn₂S₂, CuBi₂O₄ and VN (to which r²SCAN gives moments), of which divalent Cu's lay 1.5 eV below the measured one, and the others from 0.7 below to 0.4 above, while in ionic oxides without moments most lines were about 1 eV too high."}, "notes": ["The spins were started in the crystal's antiferromagnetic order. The reference, 2H-TaS₂, is calculated with no moments allowed, so any shift includes what the moments themselves do.", "The hole leaves the supercell charged. The screening part includes a correction of +0.19 eV for its periodic images, with the electrons' permittivity of 10.6 to 11.8 that our DFT code gives in PBEsol+U.", "Counted from the valence band's top, as the known error's measurements of such crystals are too, a shift tells as much of that top as of the atom's charge. Counted from the Fermi level, as most spectra are, the line would lie higher by up to that top's real distance from the conduction band. The top is r²SCAN's, whose error differs between kinds of state, so a small shift between two crystals with unlike tops may be the functional's.", "A positive shift is a higher binding energy than the reference's. The initial-state part is from the level's depth in the ground state, and the screening part is positive where the hole is screened less well than in the reference. Satellites, vibrations and surfaces are left out.", "The level's depth is from the crystal's own cell, and the screening part from two runs of the supercell with the same settings, with the hole and without. There the hole's atom is a species of its own, and the others may have softer PAW files.", "The reference was calculated at its measured structure.", "The remaining notes are on the crystal's structure and ground state.", "r²SCAN can choose the wrong magnetic order, or give one to a crystal that really has none."], "caution": "The crystal's structure or ground state is in some doubt; see the notes after the results.", "structure": {"cell": {"a": 5.485, "c": 10.806}, "sites": [["Cu", "4d", 0, 0.5, 0.25], ["Mn", "2a", 0, 0, 0], ["Sn", "2b", 0, 0, 0.5], ["S", "8i", 0.2482, 0.2482, 0.1349]], "relaxed_in": "r²SCAN", "starting_structure": "a calculated one from the Materials Project"}, "values": {"binding_energy_from_the_valence_band_top_eV": 162.03, "binding_energy_shift_eV": 1.22, "initial_state_part_eV": 0.85, "screening_part_eV": 0.36, "counted_from": "the valence band's top", "reference_counted_from": "the Fermi level"}, "ground_state": {"method": "r²SCAN", "program": "our DFT code", "energy_above_hull_meV_per_atom": 8, "magnetic_order": "antiferromagnetic"}, "notes_on_the_results": {"notes": ["The remaining notes are on the crystal's structure and ground state.", "Without a U, the gap in r²SCAN of a compound with moments on an open d shell can be several times too narrow."]}, "run_times": {"this_property": ["Our DFT code, PBEsol+U DFPT permittivity and Born charges with their ground state (16 atoms, 120 k-points, 240-point k-mesh for the density and further k-points of its own for the field's response, spin-polarised): 3.8 min on 32 vCPUs (AMD EPYC).", "pydefect, image-charge correction: 2 s on 4 vCPUs (Intel Xeon).", "Its runs, timed or not, include those on its reference."]}}